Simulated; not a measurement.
{"formula": "Pt2MnAl", "space_group": "I4/mmm", "property": "phonon-limited electrical resistivity", "method": {"name": "An attempt at harmonic phonons and their coupling to each spin's electrons by linear response in PBEsol, without spin–orbit coupling", "program": "dft", "known_error": "It leaves out magnons and disorder of the spins, and in our tests it gave 0.24 to 0.79 times the measured resistivities of seven magnets that are ordered at 300 K, and Fe's current a polarisation of 21%, against 77% measured in a film (arXiv:2412.20531)."}, "notes": ["It's in PBEsol since we don't run r²SCAN's linear response on magnets.", "The remaining notes are on the crystal's structure and ground state.", "r²SCAN can give a metal moments that are too large, or that the real one lacks, and can choose the wrong order."], "caution": "The crystal's structure or ground state is in some doubt; see the notes after the results.", "values": {"resistivity_300K_microohm_cm": null}, "structure": {"cell": {"a": 4.541, "c": 5.687}, "sites": [["Pt", "4d", 0, 0.5, 0.25], ["Mn", "2a", 0, 0, 0], ["Al", "2b", 0, 0, 0.5]], "relaxed_in": "r²SCAN", "starting_structure": "a calculated one from the Materials Project"}, "ground_state": {"method": "r²SCAN", "program": "dft", "energy_above_hull_meV_per_atom": 54, "magnetic_order": "antiferromagnetic", "kind_of_order_is_decided_in_this_method": false}, "notes_on_the_results": {"notes": ["No value is given. In PBEsol it has an imaginary harmonic phonon, of 5.9i meV at Γ, as folded into the magnetic cell's zone. In this magnetic order the crystal may distort, or be held by its atoms' own motion, or the functional may be wrong. Over the two modes of that frequency, Pt has 49% of the atoms' mean square displacement, Al 26% and Mn 24%. That displacement is 100% in the plane of a and b. Of the mean square motion between Pt and its nearest neighbours (Al, Mn and Pt), nearly all is across the bonds. The run stops at the first phonon past about 2.5i meV, so any that it hadn't reached may be more strongly imaginary. For the linear response, the crystal was first relaxed again in PBEsol, where its volume is 2.4% smaller. The moments within its atoms' spheres are 10% below the ground state's.", "The remaining notes are on the crystal's structure and ground state.", "The crystal's relaxation began in space group Fm-3m with 4 atoms in the primitive cell, and didn't keep that symmetry.", "The magnetic order is undecided, since the lowest states are too close to rank with confidence."]}, "run_times": {"this_property": ["PBEsol single point (16 atoms, 36 k-points, spin-polarised): 14 s on 4 vCPUs (AMD EPYC).", "PBEsol single point (16 atoms, 432 k-points, spin-polarised): 14 s on 16 vCPUs (AMD EPYC).", "PBEsol relaxation (16 atoms, 200 k-points, spin-polarised, 5 steps): 15 s on 16 vCPUs (AMD EPYC).", "PBEsol DFPT electron–phonon coupling with its ground state and Boltzmann resistivity, stopped early after an imaginary phonon (16 atoms, 243 k-points, 9-point q-mesh, spin-polarised): 4.9 min on 60 vCPUs (Intel Xeon).", "Together these used 5.1 vCPU-hours."]}}